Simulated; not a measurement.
{"formula": "Mn2O3F", "space_group": "Cmcm", "property": "electric field gradients and quadrupole couplings", "method": {"name": "r²SCAN+U (U = 1.7 eV on Mn)", "program": "dft", "known_error": "In our tests on 74 crystals, none a known magnet or with a U, 83 quadrupole couplings lay typically 10% from the measured ones, but small ones can be far off, and in four salts with nearly degenerate d orbitals Fe's Mössbauer splittings were mostly 1.6 to 3 times too large."}, "notes": ["The gradients are for atoms at rest. Vzz is the tensor's principal value of largest size. A coupling is the size of eQVzz/h, for the isotope's tabulated quadrupole moment Q (Stone, IAEA, INDC(NDS)-0833, 2021). A site's number counts its element's sites in the structure's order.", "The gradients are those of the magnetic state, whose order, uneven filling of the orbitals or slight distortion can give a site a gradient or an asymmetry that the structure's symmetry forbids. Where it makes a site's atoms differ, the largest is given. An NQR line leaves out the hyperfine field of that order, which would split it.", "The remaining notes are on the crystal's structure and ground state.", "In our tests on oxides, the gap in r²SCAN with a U missed measured ones by 0.5 eV on average, and was about as often too wide as too narrow.", "r²SCAN+U can choose the wrong magnetic order, or give one to a crystal that really has none."], "caution": "Some of these results are doubtful; see the notes after them.", "structure": {"cell": {"a": 6.249, "b": 6.478, "c": 5.918}, "sites": [["Mn", "4a", 0, 0, 0], ["Mn", "4c", 0, 0.4762, 0.25], ["O", "4c", 0, 0.1882, 0.25], ["O", "8e", 0.3081, 0, 0], ["F", "4c", 0, 0.7751, 0.25]], "relaxed_in": "r²SCAN+U (U = 1.7 eV on Mn)", "starting_structure": "a calculated one from the Materials Project"}, "values": {"sites": {"Mn1": {"Vzz_1e21_V_per_m2": -1.44, "asymmetry": 0.49, "Vzz_axis": "along a (towards a neighbouring O)", "isotope": "55Mn", "quadrupole_coupling_size_MHz": 11.5, "highest_NQR_line_MHz": 3.3}, "Mn2": {"Vzz_1e21_V_per_m2": -2.32, "asymmetry": 0.9, "Vzz_axis": "along c", "isotope": "55Mn", "quadrupole_coupling_size_MHz": 18.5, "highest_NQR_line_MHz": 4.97}, "O1": {"Vzz_1e21_V_per_m2": -11.9, "asymmetry": 0.51, "isotope": "17O", "quadrupole_coupling_size_MHz": 7.38, "highest_NQR_line_MHz": 2.12}, "O2": {"Vzz_1e21_V_per_m2": -12.0, "asymmetry": 0.03, "isotope": "17O", "quadrupole_coupling_size_MHz": 7.43, "highest_NQR_line_MHz": 2.23}, "F": {"Vzz_1e21_V_per_m2": 11.4, "asymmetry": 0.65}}}, "ground_state": {"method": "r²SCAN+U", "program": "dft", "energy_above_hull_meV_per_atom": 41, "magnetic_order": "ferromagnetic"}, "notes_on_the_results": {"notes": ["By Löwdin's projections, Mn1's d orbitals hold 4.98 electrons, and dxy + dx²−y² − (dxz + dyz)/2 − dz² is +0.09, with z along the axis of Vzz; Mn2's d orbitals hold 4.91 electrons, and dxy + dx²−y² − (dxz + dyz)/2 − dz² is +0.04, with z along the axis of Vzz. These counts move charge from anions to cations, so they compare only between sites with like neighbours, and to about 0.03 electron. A positive imbalance makes Vzz more positive, but uneven p orbitals, which aren't counted, often outweigh it.", "Where the asymmetry is near 1, Vzz's sign and axis say little.", "The remaining notes are on the crystal's structure and ground state.", "Another structure of this formula, one from the Materials Project in space group Amm2, lies 8 meV per atom below the crystal.", "The gap depends on the magnetic order: on the k-points of the final runs in r²SCAN+U, an order with opposed spins at +12.4 meV per Mn has a gap about 0.4 eV wider than the given order's.", "The electrons with a U may settle in several states, and this is the lowest that a search found in this cell."]}, "run_times": {"this_property": ["r²SCAN+U single point with electric field gradients (12 atoms, 320 k-points, spin-polarised): 50 s on 4 vCPUs (AMD EPYC).", "r²SCAN+U single point (12 atoms, 320 k-points, spin-polarised): 58 s on 4 vCPUs (AMD EPYC).", "Together these used 7.2 vCPU-minutes."]}}